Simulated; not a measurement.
{"material": "amorphous Al₆₁B₁₆Zr₁₄Ca₉ oxide", "family": "silicate glasses and oxynitrides", "design": {"base": "Al", "second": "B", "second_percent": 16, "third": "Ca", "third_percent": 9, "fourth": "Zr", "fourth_percent": 14, "nitrogen": 0}, "nominal_atomic_percent": {"Al": 24.16, "B": 6.34, "Ca": 3.56, "O": 60.4, "Zr": 5.54}, "method": "One cell of this glass, which learned potentials quenched from the melt and DFT then relaxed. One cell's values scatter about the glass's. Springs kept the hot anions from pairing. So fast a quench leaves more disorder than a real glass has, and the composition may really crystallise or unmix. VASP then calculated the cells in r²SCAN+rVV10 at one k-point, without spin. A cell counts as relaxed if no force is over 0.15 eV/Å. A learned potential proposes how the ions follow a strain or a field, and directions in which it slides are pinned. That can leave one cell's modulus a fifth too high. The moduli are Voigt's averages, an upper bound. Neighbours are counted within 1.32 times the cation's usual distance to its three nearest anions, and their means are over the cations. The mean bond length averages each kind of bond's median. The formation energy is from the elements' crystals and molecules, whose runs had their own cutoff and k-meshes, with no correction. The electrons' responses are plain r²SCAN's. The spectrum is of independent electrons on a finer mesh, with the empty bands raised by HSE06's shift. Tauc's line is fitted where α is 30,000 to 200,000 per cm, and no gap is given where it ends well below the cells' lowest transitions. The index is at 633 nm, from ε∞ in a finite field, with that spectrum's dispersion.", "check_against_measurements": {"summary": "Against measurements on dense films and bulk glasses of oxides and oxynitrides, this method's mean error, and its root-mean-square error in a change, were: density 1% low and 5% (45 cases); Young's modulus 18% low and 21% (29 cases); index 1% high and 3% (34 cases); dielectric constant κ 3% low and 37% (76 cases); Tauc gap 13% low and 23% (31 cases, and 1 with no value). Over amorphous materials of all sorts, they were 1% high and 2% for 50 bond lengths, and 1% high and 13% for 53 coordination numbers. No formation energy or thermal conductivity was compared.", "properties": {"density": {"bar": "met", "least_change_taken_as_resolved": "12%"}, "Young's modulus": {"bar": "missed, with an error in a change of 21% (23% among films), against a bar of 11% and 64% for predicting no change", "least_change_taken_as_resolved": "26%"}, "refractive index": {"bar": "missed, with an error in a change of 4.1% among films, against a bar of 3.5% and 19% for predicting no change", "least_change_taken_as_resolved": "7%"}, "dielectric constant κ": {"bar": "missed, with an error in a change of 37% (45% among films), against a bar of 15% and 90% for predicting no change", "least_change_taken_as_resolved": "45%"}, "Tauc gap": {"bar": "missed, with an error in a change of 23%, against a bar of 9% and 39% for predicting no change", "least_change_taken_as_resolved": "26%"}, "mean bond length": {"bar": "missed, with an error in a change of 2.7% among films, against a bar of 2% and 22% for predicting no change", "least_change_taken_as_resolved": "4%"}, "mean coordination number": {"bar": "missed, with an error in a change of 13% (15% among films), against a bar of 10% and 69% for predicting no change", "least_change_taken_as_resolved": "17%"}}}, "atoms_in_the_cell": {"Al": 24, "B": 6, "Ca": 3, "O": 60, "Zr": 6}, "density_g_per_cm3": 3.268, "youngs_modulus_gpa": 113.693, "mean_coordination": 4.564, "mean_bond_length_angstrom": 1.865, "formation_energy_ev_per_atom": -3.192, "bulk_modulus_gpa": 97.808, "shear_modulus_gpa": 43.518, "failures": [], "structure_from_the_learned_potential": {"cubic_cell_side_angstrom": 10.599, "positions_angstrom": {"Al": [[4.849, 2.98, 5.751], [3.108, 9.785, 9.764], [0.7, 9.521, 5.72], [4.749, 6.736, 2.368], [1.979, 7.039, 4.736], [7.141, 6.21, 5.549], [2.625, 1.04, 7.264], [7.247, 1.32, 2.191], [10.265, 8.426, 2.895], [5.972, 10.441, 10.598], [0.677, 7.803, 10.455], [7.008, 4.194, 3.586], [6.182, 6.445, 10.178], [5.204, 0.362, 7.345], [0.034, 1.613, 7.341], [8.26, 8.277, 9.697], [9.404, 4.636, 7.127], [9.405, 5.341, 10.584], [5.756, 3.403, 8.714], [0.724, 5.993, 2.422], [7.08, 8.442, 1.913], [6.586, 8.168, 7.252], [3.298, 4.716, 3.433], [9.8, 0.432, 3.258]], "B": [[5.248, 9.798, 2.969], [8.389, 3.512, 9.587], [3.466, 7.32, 10.556], [9.019, 8.457, 6.929], [1.323, 5.754, 7.075], [1.438, 5.256, 9.531]], "Ca": [[4.404, 8.581, 5.092], [2.69, 1.546, 3.46], [4.119, 5.898, 7.584]], "O": [[8.6, 3.673, 0.314], [10.35, 9.672, 4.283], [1.639, 4.583, 2.885], [8.287, 9.145, 7.979], [5.964, 4.658, 9.986], [1.98, 4.387, 10.364], [6.673, 5.848, 3.916], [7.935, 4.835, 6.271], [4.436, 9.732, 0.215], [2.184, 8.661, 5.349], [10.315, 8.61, 6.824], [10.028, 5.135, 1.641], [1.197, 0.5, 6.394], [2.258, 6.023, 6.132], [5.406, 8.384, 3.073], [1.809, 0.273, 10.257], [3.625, 3.418, 4.551], [5.064, 3.937, 7.222], [0.315, 1.823, 3.454], [3.419, 2.391, 1.43], [4.404, 2.626, 9.59], [0.016, 5.822, 6.923], [9.913, 3.055, 6.583], [8.304, 6.637, 10.367], [2.373, 8.117, 9.911], [5.687, 6.908, 6.328], [6.266, 1.452, 0.644], [9.14, 0.767, 6.487], [7.46, 2.737, 8.918], [9.785, 1.157, 8.941], [6.64, 3.041, 2.329], [1.662, 2.182, 8.19], [6.404, 10.262, 2.352], [4.363, 6.782, 9.7], [3.528, 10.417, 8.156], [8.721, 3.647, 3.755], [4.271, 10.459, 3.571], [6.167, 6.997, 1.25], [4.084, 1.453, 6.366], [6.665, 7.559, 8.876], [10.596, 10.007, 1.94], [7.399, 9.34, 0.248], [10.021, 8.92, 9.982], [8.15, 0.993, 3.858], [9.181, 4.423, 8.89], [6.347, 3.127, 4.853], [1.953, 5.374, 8.267], [0.391, 6.11, 9.891], [8.102, 7.662, 6.254], [0.609, 7.527, 1.55], [8.569, 8.216, 2.687], [5.735, 9.515, 6.566], [3.474, 6.501, 3.862], [6.665, 1.521, 6.78], [8.973, 1.312, 1.597], [0.466, 6.99, 3.88], [6.138, 0.172, 8.864], [3.404, 7.172, 1.27], [0.575, 2.27, 0.65], [4.602, 4.871, 2.21]], "Zr": [[10.029, 3.143, 2.189], [10.418, 0.362, 0.215], [2.364, 2.39, 10.244], [5.168, 3.254, 0.939], [8.188, 2.322, 5.391], [7.964, 0.698, 8.116]]}}, "structure_relaxed_by_dft": {"cubic_cell_side_angstrom": 10.594, "positions_angstrom": {"Al": [[4.838, 2.978, 5.742], [3.101, 9.788, 9.77], [0.704, 9.519, 5.721], [4.756, 6.733, 2.369], [1.988, 7.037, 4.735], [7.138, 6.208, 5.547], [2.617, 1.043, 7.267], [7.255, 1.321, 2.194], [10.274, 8.426, 2.889], [5.964, 10.439, 0.001], [0.67, 7.808, 10.438], [7.006, 4.187, 3.591], [6.196, 6.441, 10.17], [5.192, 0.358, 7.34], [0.026, 1.61, 7.35], [8.252, 8.276, 9.691], [9.395, 4.624, 7.121], [9.395, 5.334, 10.573], [5.751, 3.404, 8.699], [0.731, 5.996, 2.406], [7.073, 8.441, 1.913], [6.587, 8.173, 7.246], [3.301, 4.705, 3.416], [9.807, 0.431, 3.257]], "B": [[5.255, 9.8, 2.978], [8.381, 3.502, 9.58], [3.466, 7.319, 10.568], [9.022, 8.448, 6.915], [1.33, 5.743, 7.065], [1.432, 5.264, 9.527]], "Ca": [[4.407, 8.568, 5.088], [2.689, 1.532, 3.447], [4.126, 5.906, 7.598]], "O": [[8.586, 3.662, 0.316], [10.348, 9.666, 4.285], [1.638, 4.581, 2.871], [8.277, 9.131, 7.968], [5.968, 4.658, 9.971], [1.972, 4.397, 10.372], [6.674, 5.845, 3.911], [7.916, 4.836, 6.286], [4.424, 9.743, 0.237], [2.189, 8.659, 5.349], [10.321, 8.596, 6.819], [10.028, 5.138, 1.63], [1.185, 0.496, 6.41], [2.272, 6.018, 6.124], [5.421, 8.381, 3.074], [1.802, 0.278, 10.252], [3.625, 3.407, 4.532], [5.052, 3.938, 7.21], [0.332, 1.819, 3.46], [3.426, 2.389, 1.432], [4.398, 2.622, 9.577], [0.021, 5.797, 6.899], [9.9, 3.046, 6.577], [8.282, 6.628, 10.348], [2.371, 8.123, 9.916], [5.688, 6.905, 6.325], [6.289, 1.454, 0.63], [9.133, 0.754, 6.498], [7.452, 2.738, 8.896], [9.768, 1.165, 8.951], [6.619, 3.024, 2.347], [1.65, 2.185, 8.195], [6.408, 10.269, 2.356], [4.362, 6.779, 9.71], [3.521, 10.412, 8.157], [8.716, 3.637, 3.75], [4.276, 10.454, 3.589], [6.164, 7.002, 1.243], [4.075, 1.456, 6.367], [6.649, 7.564, 8.868], [0.023, 10.004, 1.943], [7.386, 9.337, 0.246], [10.001, 8.923, 9.978], [8.154, 0.981, 3.868], [9.185, 4.414, 8.885], [6.343, 3.125, 4.86], [1.957, 5.378, 8.265], [0.379, 6.119, 9.877], [8.1, 7.662, 6.231], [0.605, 7.526, 1.536], [8.573, 8.233, 2.673], [5.723, 9.507, 6.558], [3.479, 6.492, 3.857], [6.652, 1.499, 6.776], [8.981, 1.312, 1.613], [0.483, 6.992, 3.867], [6.119, 0.165, 8.861], [3.398, 7.174, 1.289], [0.574, 2.277, 0.655], [4.608, 4.872, 2.2]], "Zr": [[10.05, 3.157, 2.204], [10.407, 0.371, 0.223], [2.361, 2.401, 10.249], [5.181, 3.251, 0.933], [8.179, 2.305, 5.398], [7.951, 0.693, 8.12]]}}, "run_times": ["melt and quench on the learned potential PET-MAD-S 1.6 (with VASP's single points, to correct its pressure), 6 runs (96 to 101 atoms): 5,838 to 6,295 s each on 4 vCPUs (AMD EPYC).", "r²SCAN+rVV10 relaxation in VASP, 6 runs (96 to 101 atoms): 328 to 849 s each on 16 vCPUs (AMD EPYC).", "r²SCAN response to a field in VASP, 4 runs (98 to 101 atoms): 698 to 1,984 s each on 16 vCPUs (AMD EPYC, Intel Xeon).", "r²SCAN+rVV10 force constants in VASP, 4 runs (98 to 101 atoms): 457 to 849 s each on 16 vCPUs (AMD EPYC, Intel Xeon).", "r²SCAN+rVV10 elastic constants in VASP, 6 runs (96 to 101 atoms): 670 to 2,327 s each on 16 vCPUs (AMD EPYC, Intel Xeon).", "HSE06 levels in VASP, 4 runs (98 to 101 atoms): 133 to 155 s each on 16 vCPUs (AMD EPYC, Intel Xeon).", "r²SCAN optical spectrum in VASP, 4 runs (98 to 101 atoms): 398 to 856 s each on 16 vCPUs (AMD EPYC, Intel Xeon)."]}